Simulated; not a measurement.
{"material": "Al0.67Sc0.33N with B on 8.33% of the cation sites, as a (0001) film at 0% biaxial strain", "series": ["Wurtzites with 4 B on cation sites, in a cell of 48 formula units, as a film at 0% strain: the host changes", "Al0.67Sc0.33N with 4 X on cation sites, in a cell of 48 formula units, as a film at 0% strain: the element X changes", "Al0.67Sc0.33N with n B on cation sites, in a cell of 48 formula units, as a film at 0% strain: the number n changes", "Al0.67Sc0.33N with 4 B on cation sites, in a cell of 48 formula units, as a film: the strain changes"], "method": "Plane-wave PAW DFT in our DFT code, with static nuclei, in a neutral periodic cell of 48 formula units, Al28Sc16B4N48. Structures were searched with the learned potential PET-MAD, which also proposed the steps, and relaxed on r²SCAN+rVV10's forces at the k-point (¼, ¼, ¼). Values in r²SCAN, PBEsol and LDA are each relaxed again in that functional, on its own lattice, and HSE06's are single points on the r²SCAN+rVV10 structures. Energies, gaps and charges are taken on four k-points that include Γ, after a search for lower electronic states, which also tries spin in the main method, and in the others if the gap is narrow. A gap is between the last filled and the first empty level there, a defect's included. The smooth cutoff is centred at 570 eV, or 510 eV in HSE06. The film is a bulk cell with no surfaces, whose plane is held at this strain from the same composition's stress-free wurtzite phase (positive is tensile). Its height is free. The cations are in one fixed quasi-random arrangement. Coordinations are Hoppe's effective ones, with their weighted bond lengths. The layered structure is the wurtzite's own cell, relaxed with each column's mean buckling held at zero, so it needn't be a minimum. Two cells' levels are lined up by the mean electrostatic potential at their N atoms. There is no vibrational, surface or interface energy.", "known_errors": ["The checks against measurements give mean differences, for r²SCAN+rVV10 unless another method is named. Our marks were set beforehand. A value's is in brackets, and changes between compositions or stresses have to be within 50% of their size, with 80% going the right way.", "The lattice constant a, against AlScN and GaScN films: 0.8% off on 13 values (mark 1%); the changes are 31% off; 9 of 9 go the right way. This met our marks.", "The ratio c/a, against AlScN, AlBN, GaScN and ZnMgO films: 0.9% off on 20 values (mark 1.5%); the changes are 33% off; 12 of 12 go the right way. This met our marks.", "The HSE06 gap, against AlScN, AlBN, AlYN and ZnMgO films: 12% off on 13 values (mark 10%); the changes are 39% off; 7 of 8 go the right way. This missed our marks.", "The dopant's share past which rock salt is lower than wurtzite, against where it first appears in films: 33% off on 4 values (mark 25%). This missed our marks. It's 49% against 35 to 40% in AlScN, 37% against 58% in ZnMgO, and 19% against 30% in AlCrN.", "Other dopants weren't checked, nor the effects of vacancies or strain.", "VASP's r²SCAN+rVV10 differs by 1% on 7 energies (of 339 meV per formula unit on average).", "In undoped crystals, on 33 energies (of 350 meV per formula unit on average), the differences from the RPA are 3% for r²SCAN+rVV10, 5% for r²SCAN, 9% for PBEsol, 6% for LDA and 4% for HSE06.", "A doped cell's stress-free phases are searched twice, the second time harder. So a lower form may remain.", "Another quasi-random arrangement of the dopants changed 36 energies between phases by 5% on average, and 27 meV per formula unit at most."], "energy_over_the_wurtzite_phase_meV_per_formula_unit": {"layered hexagonal (held flat)": {"r²SCAN+rVV10": 191.8, "r²SCAN": 200.7, "PBEsol": 157.6, "LDA": 152.3, "HSE06": 192.6, "methods_agree_on_the_sign": "yes"}}, "lowest_of_these": {"r²SCAN+rVV10": "wurtzite", "r²SCAN": "wurtzite", "PBEsol": "wurtzite", "LDA": "wurtzite", "HSE06": "wurtzite"}, "changes": {"from": "Al0.67Sc0.33N with B on 8.33% of the cation sites, stress-free", "the layered hexagonal (held flat) phase's energy over the wurtzite phase's, in meV per formula unit": {"r²SCAN+rVV10": 53.8, "r²SCAN": 54.6, "PBEsol": 50.4, "LDA": 50.5, "HSE06": 53.5, "methods_agree_on_the_sign": "yes"}, "the wurtzite phase's gap, in eV": {"r²SCAN+rVV10": 0.0, "r²SCAN": 0.0, "PBEsol": 0.0, "LDA": 0.0, "HSE06": 0.0, "methods_agree_on_the_sign": "too close to tell"}, "the wurtzite phase's last filled and first empty levels, in eV": {"HSE06": [0.0, 0.0]}}, "phases": {"wurtzite": {"search": "PET-MAD relaxed 17 starts, of which 17 kept this phase, and r²SCAN+rVV10 refined 1.", "r²SCAN+rVV10": {"a_A": 3.245, "c_A": 4.92, "c_over_a": 1.516, "mean_u": 0.4027, "least_and_most_buckling_of_a_column_A": [-0.09, 0.8], "volume_per_cation_site_A3": 22.43, "by_element": {"Al": {"coordination": 4.0, "bond_A": 1.901, "bader_charge_e": 2.49}, "Sc": {"coordination": 4.1, "bond_A": 2.088, "bader_charge_e": 1.89}, "B": {"coordination": 2.9, "bond_A": 1.508, "bader_charge_e": 2.25}, "N": {"coordination": 3.1, "bond_A": 1.843, "bader_charge_e": -2.27}}, "mean_stress_in_the_plane_GPa": 0.0}, "r²SCAN": {"a_A": 3.247, "c_A": 4.941}, "PBEsol": {"a_A": 3.252, "c_A": 4.894}, "LDA": {"a_A": 3.229, "c_A": 4.835}, "gap_eV": {"r²SCAN+rVV10": 2.78, "r²SCAN": 2.79, "PBEsol": 2.35, "LDA": 2.32, "HSE06": 3.64}}, "layered hexagonal (held flat)": {"r²SCAN+rVV10": {"a_A": 3.245, "c_A": 4.603, "c_over_a": 1.418, "mean_u": 0.5, "least_and_most_buckling_of_a_column_A": [0.0, 0.0], "volume_per_cation_site_A3": 20.99, "by_element": {"Al": {"coordination": 3.5, "bond_A": 1.87, "bader_charge_e": 2.51}, "Sc": {"coordination": 4.3, "bond_A": 2.067, "bader_charge_e": 1.87}, "B": {"coordination": 2.9, "bond_A": 1.512, "bader_charge_e": 2.25}, "N": {"coordination": 3.1, "bond_A": 1.829, "bader_charge_e": -2.27}}, "mean_stress_in_the_plane_GPa": -12.5}, "r²SCAN": {"a_A": 3.247, "c_A": 4.63}, "PBEsol": {"a_A": 3.252, "c_A": 4.56}, "LDA": {"a_A": 3.229, "c_A": 4.501}, "gap_eV": {"r²SCAN+rVV10": 1.9, "r²SCAN": 1.97, "PBEsol": 1.43, "LDA": 1.33, "HSE06": 2.71}, "last_filled_and_first_empty_levels'_shifts_from_the_wurtzite_phase_eV": {"HSE06": [0.59, -0.34]}}}, "r²SCAN+rVV10_structure_of_the_wurtzite_phase": {"cell_A": [[9.735, 0.0, 0.0], [0.0, 11.241, 0.0], [0.0, 0.0, 9.84]], "fractional_positions": {"Al": "0.0055 0.0071 0.0019; 0.1699 0.2461 0.0127; 0.9993 0.1622 0.2563; 0.9976 0.0109 0.5106; 0.1522 0.2594 0.4948; 0.9944 0.1869 0.7543; 0.1702 0.9348 0.2579; 0.9923 0.4959 0.5018; 0.0080 0.6726 0.7391; 0.1644 0.9242 0.7523; 0.3371 0.1727 0.2661; 0.5075 0.4081 0.2613; 0.5133 0.2494 0.5062; 0.3365 0.5004 0.0196; 0.5019 0.7444 0.9983; 0.5167 0.9203 0.2637; 0.5149 0.7448 0.5150; 0.5102 0.9080 0.7495; 0.8391 0.2414 0.9974; 0.6758 0.1608 0.2601; 0.6796 0.9965 0.5078; 0.8309 0.2550 0.5061; 0.6732 0.1615 0.7524; 0.8503 0.9159 0.2638; 0.6854 0.4949 0.5124; 0.8292 0.7494 0.5081; 0.6802 0.6519 0.7611; 0.8454 0.9185 0.7522", "Sc": "0.1492 0.4232 0.2224; 0.0045 0.4845 0.9277; 0.1580 0.7532 0.0216; 0.1541 0.7578 0.4662; 0.3419 0.0014 0.9989; 0.5104 0.2599 0.0008; 0.3435 0.0012 0.4934; 0.3230 0.1775 0.7356; 0.5024 0.4217 0.7419; 0.3496 0.6770 0.2495; 0.3301 0.4902 0.4742; 0.3194 0.6624 0.7388; 0.6782 0.9927 0.0012; 0.8250 0.4185 0.2315; 0.8410 0.7386 0.9994; 0.6752 0.6656 0.2490", "B": "0.1618 0.4223 0.6939; 0.9495 0.6511 0.2769; 0.7896 0.3864 0.7742; 0.6125 0.5206 0.0203", "N": "0.0029 0.0032 0.1963; 0.1669 0.2313 0.2052; 0.9909 0.1706 0.4503; 0.1428 0.4147 0.4349; 0.0026 0.0173 0.7010; 0.1417 0.2857 0.6894; 0.0070 0.1707 0.9456; 0.1797 0.4105 0.0002; 0.9739 0.5411 0.2007; 0.1797 0.7728 0.2306; 0.9723 0.6552 0.4305; 0.1548 0.9403 0.4469; 0.0402 0.5063 0.6953; 0.1540 0.7676 0.6875; 0.0063 0.6631 0.9251; 0.1617 0.9258 0.9455; 0.3493 0.0075 0.2257; 0.5082 0.2452 0.2147; 0.3329 0.1894 0.4651; 0.5272 0.4111 0.4563; 0.3408 0.9906 0.7076; 0.5159 0.2450 0.7011; 0.3306 0.1780 0.9454; 0.5064 0.4442 0.9549; 0.3475 0.4920 0.2227; 0.5196 0.7692 0.1883; 0.3478 0.6738 0.4665; 0.5262 0.9052 0.4558; 0.3036 0.4735 0.6897; 0.5187 0.7385 0.7065; 0.3366 0.6616 0.9685; 0.5089 0.8996 0.9381; 0.6819 0.9975 0.2144; 0.8377 0.2373 0.1899; 0.6729 0.1616 0.4542; 0.8341 0.4130 0.4447; 0.6765 0.9967 0.7025; 0.8228 0.2646 0.7005; 0.6791 0.1647 0.9419; 0.8238 0.3912 0.9165; 0.6426 0.4956 0.1660; 0.8632 0.7510 0.2146; 0.6715 0.6583 0.4611; 0.8434 0.9150 0.4583; 0.7048 0.4867 0.7045; 0.8356 0.7479 0.7028; 0.6549 0.6393 0.9595; 0.8562 0.9156 0.9423"}}, "run_times": ["one phase's search with PET-MAD, and its r²SCAN+rVV10 relaxations in our DFT code, 2 runs (96 atoms): 232 to 321 s each on 8 vCPUs (AMD EPYC).", "one phase's r²SCAN+rVV10 relaxations in our DFT code as a clamped film, with starts and steps from PET-MAD (96 atoms): 109 s on 8 vCPUs (AMD EPYC).", "one route's r²SCAN+rVV10 relaxations and elastic bands in our DFT code, with starts and steps from PET-MAD (96 atoms): 1,523 s on 8 vCPUs (Intel Xeon).", "r²SCAN+rVV10 single points in our DFT code, with a search for lower electronic states and Bader charges (96 atoms): 863 s on 8 vCPUs (Intel Xeon).", "the phases, bands and saddle relaxed again in r²SCAN, in our DFT code, with steps from PET-MAD (96 atoms): 403 s on 8 vCPUs (AMD EPYC).", "r²SCAN single points in our DFT code, with a search for lower electronic states (96 atoms): 152 s on 8 vCPUs (AMD EPYC).", "the phases, bands and saddle relaxed again in PBEsol, in our DFT code, with steps from PET-MAD (96 atoms): 878 s on 8 vCPUs (Intel Xeon).", "PBEsol single points in our DFT code, with a search for lower electronic states (96 atoms): 40 s on 8 vCPUs (AMD EPYC).", "the phases, bands and saddle relaxed again in LDA, in our DFT code, with steps from PET-MAD (96 atoms): 451 s on 8 vCPUs (Intel Xeon).", "LDA single points in our DFT code, with a search for lower electronic states (96 atoms): 64 s on 8 vCPUs (Intel Xeon).", "HSE06 single points in our DFT code, with a search for lower electronic states (96 atoms): 683 s on 16 vCPUs (Intel Xeon)."]}